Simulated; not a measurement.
{"material": "TaN on F-terminated diamond(111)", "family": "contacts to diamond", "design": {"semiconductor": "diamond", "face": "(111)", "contact": "TaN", "termination": "F"}, "name": "TaN on F-terminated diamond(111)", "semiconductor": "diamond", "semiconductor_face": "(111)", "contact": "TaN", "contact_structure": "rock salt", "contact_space_group": "Fm-3m", "spin": "none, so any magnetic order is left out", "terminating_element": "F", "segregated_element": null, "method": "Periodic cells of alternating semiconductor and contact, each with two interfaces and its own orientation of the contact, which takes the strain. The learned potential PET-MAD chose each cell's endings and arrangement. Our DFT code then relaxed all but the semiconductor's middle in r²SCAN (PAW, 480 eV). A barrier joins r²SCAN's Fermi level to the bulk's HSE06 band edges through the electrostatic potential in that middle, with spin–orbit coupling in the valence edge. It and the interface energy are means of the cell's two interfaces. The interface energy is against the bulk semiconductor and a bulk supercell of the strained contact that is free to distort, at the chemical potentials given, which are in the middle of any range that is left free, and against the pure element for any added atoms. That supercell has the area in which the cell was searched, and is at least 8 Å thick. The interface energy with no reservoir has each cell at the potentials that favour it least, of those that the two crystals allow. A relaxation has settled once its forces are under 0.12 eV/Å and the next step promises under 0.03 eV, or once they are under 0.35 eV/Å and two steps have gained under 0.03 eV.", "check_against_measurements": {"summary": "This method failed its comparison with measurements on such contacts. Against published hole barriers of 38 contacts on bare or terminated diamond, it was 0.62 eV off (root mean square), and 0.31 eV too high on average. The difference between two contacts or terminations was 0.66 eV off, which ties with the 0.67 eV of predicting none. Compounds and interface energies are unchecked. That comparison came before terminated faces were made to keep their order, and a rerun of most of those cases was no better. The calculated gap is 5.30 eV, against a measured 5.47 (as quoted by Baumann and Nemanich, Journal of Applied Physics 83, 2072, 1998). So these values are this method's, and aren't known to be a real contact's.", "properties": {}}, "notes": ["the interface energy includes the added atoms' binding, against their own gas or crystal, so it can be negative", "every interface is clean and at 0 K; the search lets the outer 3 to 4 Å of each crystal mix, which for a reactive metal can take up most or all of the contact, as that may be only 11 Å thick", "the search is short and can miss the lowest arrangement, and the barriers have no image lowering or band bending", "the k-mesh is shifted to leave out the zone's centre, so states at a band's very edge aren't sampled; a negative barrier means that the Fermi level lies in the band, and its size is rough", "VASP supplied the band edges' small steps from the k-mesh to the true extrema, and the spin–orbit shift", "each face has one terminating atom for each of its outer atoms, and the search favoured arrangements that keep that layer on it under the contact"], "caution": "Some of these results are doubtful; see the notes after them.", "electron_barrier_eV": 0.38, "hole_barrier_eV": 4.91, "hse06_band_gap_eV": 5.3, "interface_energy_J_per_m2": -4.67, "interface_energy_with_no_reservoir_J_per_m2": -4.2, "values_are": "means over the cells", "cells_without_a_result": 0, "barrier_standard_error_eV": 0.14, "barrier_standard_error_is": "from these cells' scatter", "chemical_potentials_against_the_elements_eV": {"C": 0.0, "Ta": -0.96, "N": -0.96}, "cells": [{"contact_face": "(110)", "contact_strains_percent": [1.2, -0.8], "area_angstrom2": 54.9, "formula": "C180F20N36Ta31", "electron_barrier_eV": 0.67, "hole_barrier_eV": 4.63, "interface_energy_J_per_m2": -4.71, "rough_electron_barriers_at_the_semiconductors_upper_and_lower_faces_from_the_field_in_its_middle_eV": [0.94, 0.39], "k_mesh": [6, 2, 1], "largest_force_eV_per_angstrom": 0.142, "relaxation_settled": true, "thickest_mixed_layer_angstrom": 0.0, "contact_atoms": 67, "contact_atoms_over_3.6_angstrom_from_the_semiconductors": 67, "structure_from_the_learned_potential": {"lattice_angstrom": [[0.0, 4.361, 0.0], [-12.589, 0.0, 0.0], [5.054, -0.276, 36.868]], "species": ["Ta", "Ta", "Ta", "Ta", "N", "N", "N", "N", "N", "N", "N", "N", "Ta", "Ta", "Ta", "Ta", "Ta", "Ta", "N", "N", "N", "N", "F", "F", "F", "F", "F", "F", "F", "F", "F", "F", "C", "C", "C", "C", "C", "C", "C", "C", "C", "C", "C", "C", "C", "C", "C", "C", "C", "C", "C", "C", "C", "C", "C", "C", "C", "C", "C", "C", "C", "C", "C", "C", "C", "C", "C", "C", "C", "C", "C", "C", "C", "C", "C", "C", "C", "C", "C", "C", "C", "C", "C", "C", "C", "C", "C", "C", "C", "C", "C", "C", "C", "C", "C", "C", "C", "C", "C", "C", "C", "C", "C", "C", "C", "C", "C", "C", "C", "C", "C", "C", "C", "C", "C", "C", "C", "C", "C", "C", "C", "C", "C", "C", "C", "C", "C", "C", "C", "C", "C", "C", "C", "C", "C", "C", "C", "C", "C", "C", "C", "C", "C", "C", "C", "C", "C", "C", "C", "C", "C", "C", "C", "C", "C", "C", "C", "C", "C", "C", "C", "C", "C", "C", "C", "C", "C", "C", "C", "C", "C", "C", "C", "C", "C", "C", "C", "C", "C", "C", "C", "C", "C", "C", "C", "C", "C", "C", "C", "C", "C", "C", "C", "C", "C", "C", "C", "C", "C", "C", "C", "C", "C", "C", "C", "C", "C", "C", "C", "C", "C", "C", "F", "F", "F", "F", "F", "F", "F", "F", "F", "F", "N", "N", "N", "N", "Ta", "Ta", "Ta", "Ta", "Ta", "N", "N", "N", "N", "N", "N", "N", "Ta", "N", "Ta", "Ta", "Ta", "N", "N", "N", "N", "Ta", "Ta", "Ta", "Ta", "N", "N", "N", "N", "Ta", "Ta", "Ta", "Ta", "N", "N", "N", "N", "Ta", "Ta", "Ta", "Ta"], "cartesian_positions_angstrom": [[-10.212, 2.945, -15.326], [-3.887, 2.895, -15.307], [-7.184, 2.95, -15.023], [-1.021, 2.926, -15.126], [-4.059, 0.718, -15.171], [-10.25, 0.769, -15.119], [-7.088, 0.786, -15.255], [-0.732, 0.75, -15.238], [-8.761, 2.953, -13.602], [-2.455, 2.941, -13.574], [-5.471, 2.921, -13.71], [-11.786, 2.938, -13.764], [-5.632, 0.744, -13.457], [-2.293, 0.762, -13.489], [-11.895, 0.756, -13.445], [-8.597, 0.779, -13.42], [-3.982, 2.922, -12.324], [-10.288, 2.943, -12.313], [-7.098, 0.76, -12.296], [-0.808, 0.758, -12.338], [-3.961, 0.745, -12.217], [-10.261, 0.764, -12.176], [-10.074, 2.911, -9.893], [-5.034, 2.897, -9.874], [-2.515, 2.89, -9.863], [-7.554, 2.906, -9.85], [-8.814, 0.737, -9.827], [-12.597, 2.907, -9.843], [-11.335, 0.737, -9.818], [-6.27, 0.717, -9.824], [-1.256, 0.731, -9.81], [-3.767, 0.721, -9.796], [-7.556, 2.91, -8.473], [-8.814, 0.733, -8.456], [-5.032, 2.908, -8.457], [-12.595, 2.901, -8.465], [-10.074, 2.908, -8.448], [-2.519, 2.903, -8.46], [-11.333, 0.726, -8.446], [-6.292, 0.729, -8.455], [-1.262, 0.727, -8.448], [-3.771, 0.727, -8.428], [-8.813, 3.638, -7.975], [-10.074, 1.454, -7.962], [-11.34, 3.63, -7.968], [-6.297, 3.634, -7.973], [-1.263, 3.634, -7.967], [-3.772, 3.632, -7.965], [-0.004, 1.451, -7.952], [-7.553, 1.459, -7.962], [-2.516, 1.455, -7.95], [-5.034, 1.455, -7.957], [-8.812, 3.631, -6.425], [-11.331, 3.63, -6.418], [-6.291, 3.633, -6.424], [-12.592, 1.455, -6.41], [-10.073, 1.458, -6.417], [-1.261, 3.631, -6.419], [-7.551, 1.455, -6.418], [-2.515, 1.459, -6.414], [-3.775, 3.631, -6.416], [-5.034, 1.457, -6.413], [-12.59, 0.001, -5.901], [-10.071, -0.001, -5.91], [-2.516, 0.006, -5.906], [-7.551, 4.361, -5.91], [-5.034, 4.362, -5.901], [-8.813, 2.178, -5.904], [-11.33, 2.177, -5.9], [-1.261, 2.18, -5.9], [-3.773, 2.179, -5.9], [-6.293, 2.182, -5.904], [-12.586, 4.36, -4.358], [-2.518, -0.001, -4.366], [-8.81, 2.18, -4.36], [-5.038, 4.358, -4.361], [-10.071, -0.003, -4.364], [-7.553, 4.357, -4.365], [-1.263, 2.177, -4.361], [-11.33, 2.177, -4.357], [-3.778, 2.179, -4.36], [-6.294, 2.178, -4.362], [-3.777, 0.725, -3.85], [-5.035, 2.905, -3.851], [-1.26, 0.724, -3.849], [-2.521, 2.907, -3.853], [-11.326, 0.725, -3.849], [-0.002, 2.903, -3.853], [-8.812, 0.726, -3.852], [-10.07, 2.904, -3.853], [-6.296, 0.724, -3.85], [-7.552, 2.904, -3.852], [-3.777, 0.727, -2.313], [-5.036, 2.907, -2.313], [-1.259, 0.727, -2.313], [-2.518, 2.907, -2.313], [-11.33, 0.727, -2.313], [0.0, 2.907, -2.313], [-8.812, 0.727, -2.313], [-10.071, 2.907, -2.313], [-6.294, 0.727, -2.313], [-7.553, 2.907, -2.313], [-2.518, 1.454, -1.799], [-3.777, 3.634, -1.799], [0.0, 1.454, -1.799], [-1.259, 3.634, -1.799], [-10.071, 1.454, -1.799], [-11.33, 3.634, -1.799], [-7.553, 1.454, -1.799], [-8.812, 3.634, -1.799], [-5.036, 1.454, -1.799], [-6.294, 3.634, -1.799], [-2.518, 1.454, -0.257], [-3.777, 3.634, -0.257], [0.0, 1.454, -0.257], [-1.259, 3.634, -0.257], [-10.071, 1.454, -0.257], [-11.33, 3.634, -0.257], [-7.553, 1.454, -0.257], [-8.812, 3.634, -0.257], [-5.036, 1.454, -0.257], [-6.294, 3.634, -0.257], [-1.259, 2.18, 0.257], [-2.518, 4.361, 0.257], [-11.33, 2.18, 0.257], [0.0, 4.361, 0.257], [-8.812, 2.18, 0.257], [-10.071, 4.361, 0.257], [-6.294, 2.18, 0.257], [-7.553, 4.361, 0.257], [-3.777, 2.18, 0.257], [-5.036, 4.361, 0.257], [-1.259, 2.18, 1.799], [-2.518, 4.361, 1.799], [-11.33, 2.18, 1.799], [0.0, 4.361, 1.799], [-8.812, 2.18, 1.799], [-10.071, 4.361, 1.799], [-6.294, 2.18, 1.799], [-7.553, 4.361, 1.799], [-3.777, 2.18, 1.799], [-5.036, 4.361, 1.799], [0.0, 2.907, 2.313], [-1.259, 0.727, 2.313], [-10.071, 2.907, 2.313], [-11.33, 0.727, 2.313], [-7.553, 2.907, 2.313], [-8.812, 0.727, 2.313], [-5.036, 2.907, 2.313], [-6.294, 0.727, 2.313], [-2.518, 2.907, 2.313], [-3.777, 0.727, 2.313], [0.003, 2.907, 3.852], [-1.26, 0.729, 3.853], [-10.066, 2.901, 3.853], [-11.326, 0.726, 3.853], [-7.552, 2.906, 3.851], [-8.811, 0.725, 3.851], [-5.038, 2.912, 3.854], [-6.297, 0.731, 3.853], [-2.514, 2.905, 3.852], [-3.78, 0.728, 3.856], [-1.257, 3.636, 4.364], [-11.323, 3.631, 4.363], [-7.556, 1.456, 4.368], [-10.067, 1.449, 4.37], [-6.299, 3.637, 4.373], [-5.039, 1.457, 4.371], [-8.808, 3.632, 4.364], [-2.519, 1.454, 4.372], [-12.588, 1.451, 4.362], [-3.773, 3.631, 4.364], [-10.073, 1.449, 5.908], [-1.261, 3.632, 5.907], [-11.324, 3.631, 5.903], [-8.813, 3.634, 5.906], [-7.554, 1.452, 5.911], [-12.59, 1.45, 5.905], [-6.291, 3.632, 5.917], [-2.521, 1.45, 5.917], [-5.042, 1.454, 5.914], [-3.784, 3.629, 5.908], [-10.071, 4.361, 6.42], [-12.587, 4.355, 6.419], [-8.815, 2.18, 6.421], [-2.523, 4.355, 6.426], [-11.33, 2.178, 6.42], [-1.262, 2.18, 6.426], [-7.554, -0.001, 6.422], [-6.296, 2.181, 6.427], [-5.038, 4.359, 6.428], [-3.785, 2.177, 6.427], [-10.069, -0.002, 7.957], [0.005, 4.359, 7.958], [-1.254, 2.179, 7.966], [-2.51, -0.004, 7.971], [-11.329, 2.182, 7.958], [-8.805, 2.181, 7.966], [-7.551, -0.001, 7.962], [-6.295, 2.182, 7.973], [-5.036, 0.003, 7.975], [-3.776, 2.177, 7.973], [-1.248, 0.727, 8.464], [-3.771, 0.723, 8.466], [-11.323, 0.727, 8.46], [-6.298, 0.728, 8.464], [-2.514, 2.902, 8.472], [-5.033, 2.907, 8.467], [-8.812, 0.724, 8.459], [-10.068, 2.907, 8.47], [0.003, 2.906, 8.465], [-7.548, 2.912, 8.471], [-3.773, 0.721, 9.838], [-1.248, 0.728, 9.825], [-11.322, 0.753, 9.823], [-12.599, 2.922, 9.826], [-8.81, 0.711, 9.823], [-10.052, 2.908, 9.838], [-2.528, 2.894, 9.846], [-6.301, 0.723, 9.833], [-7.538, 2.892, 9.838], [-5.044, 2.906, 9.87], [-5.04, 0.466, 12.415], [-11.327, 0.441, 12.448], [-8.208, 0.455, 12.442], [-1.853, 0.472, 12.415], [-5.049, 2.652, 12.604], [-9.775, 0.449, 13.505], [-0.284, 0.451, 13.495], [-3.291, 0.492, 13.574], [-6.758, 0.456, 13.604], [-6.599, 2.636, 13.992], [-3.472, 2.664, 13.856], [-0.347, 2.63, 14.075], [-9.816, 2.641, 14.102], [-8.195, 0.45, 15.308], [-1.896, 0.432, 15.347], [-11.377, 0.474, 15.472], [-11.403, 2.612, 15.378], [-5.125, 0.457, 15.51], [-2.046, 2.618, 15.433], [-8.224, 2.632, 15.506], [-4.979, 2.621, 15.488], [-9.94, 2.643, 17.036], [-0.397, 2.805, 16.919], [-3.587, 2.752, 17.187], [-6.491, 2.664, 17.02], [-0.453, 0.599, 17.041], [-3.438, 0.565, 16.933], [-6.787, 0.481, 17.024], [-9.647, 0.472, 16.953], [-11.302, 0.421, 18.43], [-2.07, 0.403, 18.662], [-5.094, 0.515, 18.406], [-8.32, 0.49, 18.727], [-1.882, 2.59, 18.498], [-5.166, 2.689, 18.74], [-8.234, 2.665, 18.387], [-11.57, 2.607, 18.584], [-0.56, 2.764, 20.235], [-3.41, 2.64, 20.086], [-6.938, 2.661, 20.174], [-9.831, 2.69, 19.929], [-3.731, 0.465, 20.125], [-6.614, 0.483, 20.078], [-9.97, 0.51, 20.2], [-0.35, 0.575, 19.996]]}, "structure_relaxed_in_r2scan": {"lattice_angstrom": [[0.0, 4.361, 0.0], [-12.589, 0.0, 0.0], [4.988, -0.298, 37.556]], "species": ["Ta", "Ta", "Ta", "Ta", "N", "N", "N", "N", "N", "N", "N", "N", "Ta", "Ta", "Ta", "Ta", "Ta", "Ta", "N", "N", "N", "N", "F", "F", "F", "F", "F", "F", "F", "F", "F", "F", "C", "C", "C", "C", "C", "C", "C", "C", "C", "C", "C", "C", "C", "C", "C", "C", "C", "C", "C", "C", "C", "C", "C", "C", "C", "C", "C", "C", "C", "C", "C", "C", "C", "C", "C", "C", "C", "C", "C", "C", "C", "C", "C", "C", "C", "C", "C", "C", "C", "C", "C", "C", "C", "C", "C", "C", "C", "C", "C", "C", "C", "C", "C", "C", "C", "C", "C", "C", "C", "C", "C", "C", "C", "C", "C", "C", "C", "C", "C", "C", "C", "C", "C", "C", "C", "C", "C", "C", "C", "C", "C", "C", "C", "C", "C", "C", "C", "C", "C", "C", "C", "C", "C", "C", "C", "C", "C", "C", "C", "C", "C", "C", "C", "C", "C", "C", "C", "C", "C", "C", "C", "C", "C", "C", "C", "C", "C", "C", "C", "C", "C", "C", "C", "C", "C", "C", "C", "C", "C", "C", "C", "C", "C", "C", "C", "C", "C", "C", "C", "C", "C", "C", "C", "C", "C", "C", "C", "C", "C", "C", "C", "C", "C", "C", "C", "C", "C", "C", "C", "C", "C", "C", "C", "C", "C", "C", "C", "C", "C", "C", "F", "F", "F", "F", "F", "F", "F", "F", "F", "F", "N", "N", "N", "N", "Ta", "Ta", "Ta", "Ta", "Ta", "N", "N", "N", "N", "N", "N", "N", "Ta", "N", "Ta", "Ta", "Ta", "N", "N", "N", "N", "Ta", "Ta", "Ta", "Ta", "N", "N", "N", "N", "Ta", "Ta", "Ta", "Ta", "N", "N", "N", "N", "Ta", "Ta", "Ta", "Ta"], "cartesian_positions_angstrom": [[-10.128, 2.938, -15.714], [-3.829, 2.92, -15.802], [-7.26, 2.938, -15.546], [-0.987, 2.917, -15.643], [-4.021, 0.733, -15.569], [-10.251, 0.756, -15.477], [-7.048, 0.755, -15.648], [-0.649, 0.742, -15.655], [-8.68, 2.928, -14.009], [-2.376, 2.939, -14.08], [-5.442, 2.927, -14.242], [-11.753, 2.932, -14.205], [-5.64, 0.75, -13.901], [-2.313, 0.759, -14.0], [-11.938, 0.751, -13.848], [-8.61, 0.745, -13.874], [-3.939, 2.928, -12.881], [-10.255, 2.93, -12.804], [-7.088, 0.747, -12.724], [-0.848, 0.757, -12.753], [-3.941, 0.749, -12.629], [-10.26, 0.747, -12.554], [-10.069, 2.907, -9.858], [-5.035, 2.903, -9.848], [-2.524, 2.906, -9.844], [-7.554, 2.902, -9.843], [-8.814, 0.727, -9.842], [-12.584, 2.905, -9.84], [-11.325, 0.73, -9.839], [-6.294, 0.732, -9.837], [-1.256, 0.727, -9.834], [-3.778, 0.732, -9.833], [-7.553, 2.905, -8.482], [-8.812, 0.728, -8.481], [-5.036, 2.909, -8.478], [-12.587, 2.905, -8.479], [-10.071, 2.91, -8.478], [-2.518, 2.907, -8.477], [-11.329, 0.728, -8.479], [-6.295, 0.728, -8.479], [-1.257, 0.725, -8.477], [-3.775, 0.728, -8.472], [-8.813, 3.634, -7.98], [-10.07, 1.458, -7.98], [-11.328, 3.634, -7.977], [-6.294, 3.635, -7.975], [-1.258, 3.632, -7.976], [-3.777, 3.634, -7.975], [0.001, 1.452, -7.974], [-7.554, 1.453, -7.975], [-2.515, 1.454, -7.974], [-5.036, 1.455, -7.976], [-8.814, 3.634, -6.43], [-11.329, 3.633, -6.429], [-6.294, 3.634, -6.427], [-12.589, 1.454, -6.428], [-10.071, 1.455, -6.431], [-1.259, 3.633, -6.429], [-7.552, 1.454, -6.428], [-2.518, 1.454, -6.428], [-3.777, 3.634, -6.428], [-5.035, 1.455, -6.429], [-12.588, -0.0, -5.914], [-10.071, 0.001, -5.913], [-2.518, 0.0, -5.913], [-7.554, 4.361, -5.914], [-5.034, 4.362, -5.912], [-8.812, 2.181, -5.912], [-11.33, 2.18, -5.912], [-1.259, 2.18, -5.911], [-3.776, 2.181, -5.911], [-6.293, 2.18, -5.91], [-12.588, 4.361, -4.372], [-2.518, 0.001, -4.371], [-8.811, 2.18, -4.37], [-5.035, 4.361, -4.37], [-10.071, -0.0, -4.371], [-7.553, 4.362, -4.371], [-1.259, 2.18, -4.37], [-11.33, 2.181, -4.37], [-3.777, 2.18, -4.37], [-6.295, 2.18, -4.369], [-3.777, 0.727, -3.854], [-5.035, 2.908, -3.854], [-1.259, 0.726, -3.854], [-2.518, 2.908, -3.854], [-11.329, 0.727, -3.853], [-0.0, 2.908, -3.854], [-8.813, 0.727, -3.853], [-10.07, 2.907, -3.854], [-6.293, 0.726, -3.853], [-7.553, 2.908, -3.854], [-3.777, 0.727, -2.313], [-5.036, 2.907, -2.313], [-1.259, 0.727, -2.313], [-2.518, 2.907, -2.313], [-11.33, 0.727, -2.313], [0.0, 2.907, -2.313], [-8.812, 0.727, -2.313], [-10.071, 2.907, -2.313], [-6.294, 0.727, -2.313], [-7.553, 2.907, -2.313], [-2.518, 1.454, -1.799], [-3.777, 3.634, -1.799], [0.0, 1.454, -1.799], [-1.259, 3.634, -1.799], [-10.071, 1.454, -1.799], [-11.33, 3.634, -1.799], [-7.553, 1.454, -1.799], [-8.812, 3.634, -1.799], [-5.036, 1.454, -1.799], [-6.294, 3.634, -1.799], [-2.518, 1.454, -0.257], [-3.777, 3.634, -0.257], [0.0, 1.454, -0.257], [-1.259, 3.634, -0.257], [-10.071, 1.454, -0.257], [-11.33, 3.634, -0.257], [-7.553, 1.454, -0.257], [-8.812, 3.634, -0.257], [-5.036, 1.454, -0.257], [-6.294, 3.634, -0.257], [-1.259, 2.18, 0.257], [-2.518, 4.361, 0.257], [-11.33, 2.18, 0.257], [0.0, 4.361, 0.257], [-8.812, 2.18, 0.257], [-10.071, 4.361, 0.257], [-6.294, 2.18, 0.257], [-7.553, 4.361, 0.257], [-3.777, 2.18, 0.257], [-5.036, 4.361, 0.257], [-1.259, 2.18, 1.799], [-2.518, 4.361, 1.799], [-11.33, 2.18, 1.799], [0.0, 4.361, 1.799], [-8.812, 2.18, 1.799], [-10.071, 4.361, 1.799], [-6.294, 2.18, 1.799], [-7.553, 4.361, 1.799], [-3.777, 2.18, 1.799], [-5.036, 4.361, 1.799], [0.0, 2.907, 2.313], [-1.259, 0.727, 2.313], [-10.071, 2.907, 2.313], [-11.33, 0.727, 2.313], [-7.553, 2.907, 2.313], [-8.812, 0.727, 2.313], [-5.036, 2.907, 2.313], [-6.294, 0.727, 2.313], [-2.518, 2.907, 2.313], [-3.777, 0.727, 2.313], [0.002, 2.907, 3.855], [-1.257, 0.728, 3.854], [-10.069, 2.906, 3.854], [-11.328, 0.727, 3.854], [-7.552, 2.906, 3.854], [-8.811, 0.726, 3.854], [-5.033, 2.906, 3.854], [-6.293, 0.727, 3.854], [-2.516, 2.906, 3.854], [-3.774, 0.727, 3.854], [-1.257, 3.635, 4.368], [-11.327, 3.634, 4.368], [-7.552, 1.453, 4.368], [-10.069, 1.453, 4.368], [-6.293, 3.634, 4.368], [-5.034, 1.452, 4.368], [-8.81, 3.634, 4.368], [-2.516, 1.453, 4.369], [-12.587, 1.454, 4.368], [-3.774, 3.634, 4.368], [-10.072, 1.454, 5.91], [-1.258, 3.634, 5.91], [-11.33, 3.635, 5.91], [-8.813, 3.633, 5.909], [-7.555, 1.454, 5.91], [-12.589, 1.454, 5.91], [-6.295, 3.632, 5.91], [-2.518, 1.453, 5.911], [-5.035, 1.452, 5.91], [-3.776, 3.634, 5.91], [-10.071, 4.361, 6.425], [-12.589, 4.362, 6.425], [-8.813, 2.181, 6.425], [-2.517, 4.36, 6.426], [-11.33, 2.182, 6.425], [-1.259, 2.18, 6.425], [-7.554, -0.0, 6.423], [-6.295, 2.178, 6.423], [-5.036, 4.358, 6.424], [-3.777, 2.18, 6.424], [-10.071, 0.0, 7.971], [0.002, 4.361, 7.97], [-1.259, 2.182, 7.97], [-2.517, 0.001, 7.972], [-11.329, 2.18, 7.971], [-8.813, 2.182, 7.971], [-7.554, -0.001, 7.97], [-6.295, 2.179, 7.971], [-5.036, -0.002, 7.973], [-3.776, 2.179, 7.972], [-1.256, 0.728, 8.473], [-3.776, 0.726, 8.474], [-11.329, 0.728, 8.476], [-6.296, 0.725, 8.474], [-2.517, 2.908, 8.475], [-5.036, 2.903, 8.47], [-8.813, 0.728, 8.474], [-10.072, 2.908, 8.477], [0.001, 2.908, 8.476], [-7.555, 2.906, 8.476], [-3.778, 0.725, 9.834], [-1.254, 0.726, 9.828], [-11.328, 0.728, 9.829], [-12.592, 2.911, 9.832], [-8.808, 0.728, 9.829], [-10.072, 2.908, 9.832], [-2.521, 2.907, 9.834], [-6.293, 0.726, 9.835], [-7.555, 2.906, 9.836], [-5.035, 2.907, 9.845], [-5.052, 0.461, 12.657], [-11.339, 0.44, 12.693], [-8.221, 0.458, 12.678], [-1.876, 0.462, 12.677], [-5.057, 2.646, 12.911], [-9.793, 0.443, 13.752], [-0.307, 0.466, 13.756], [-3.307, 0.477, 13.85], [-6.789, 0.468, 13.855], [-6.619, 2.64, 14.236], [-3.448, 2.657, 14.083], [-0.334, 2.606, 14.294], [-9.812, 2.644, 14.317], [-8.223, 0.46, 15.519], [-1.824, 0.408, 15.558], [-11.357, 0.458, 15.63], [-11.363, 2.619, 15.618], [-5.128, 0.456, 15.701], [-2.064, 2.585, 15.64], [-8.2, 2.642, 15.772], [-4.957, 2.634, 15.728], [-9.954, 2.638, 17.267], [-0.393, 2.701, 17.06], [-3.599, 2.717, 17.431], [-6.488, 2.645, 17.298], [-0.406, 0.516, 17.278], [-3.436, 0.54, 17.133], [-6.772, 0.462, 17.232], [-9.659, 0.455, 17.194], [-11.301, 0.421, 18.682], [-2.056, 0.438, 18.913], [-5.087, 0.505, 18.632], [-8.285, 0.482, 18.947], [-1.809, 2.615, 18.664], [-5.143, 2.685, 18.982], [-8.264, 2.658, 18.585], [-11.618, 2.604, 18.786], [-0.626, 2.639, 20.461], [-3.442, 2.625, 20.26], [-6.884, 2.634, 20.379], [-9.84, 2.675, 20.131], [-3.756, 0.446, 20.382], [-6.554, 0.452, 20.329], [-9.954, 0.496, 20.424], [-0.3, 0.464, 20.238]]}}, {"contact_face": "(100)", "contact_strains_percent": [3.1, -0.8], "area_angstrom2": 49.4, "formula": "C180F18N35Ta34", "electron_barrier_eV": 0.23, "hole_barrier_eV": 5.07, "interface_energy_J_per_m2": -4.55, "k_mesh": [6, 2, 1], "largest_force_eV_per_angstrom": 0.547, "relaxation_settled": false, "thickest_mixed_layer_angstrom": 0.0, "contact_atoms": 69, "contact_atoms_over_3.6_angstrom_from_the_semiconductors": 69, "structure_from_the_learned_potential": {"lattice_angstrom": [[0.0, 4.361, 0.0], [-11.33, -2.18, 0.0], [-5.053, -0.672, 39.828]], "species": ["N", "N", "N", "N", "N", "Ta", "Ta", "Ta", "Ta", "Ta", "Ta", "Ta", "Ta", "Ta", "N", "N", "N", "N", "N", "F", "F", "F", "F", "F", "F", "F", "F", "F", "C", "C", "C", "C", "C", "C", "C", "C", "C", "C", "C", "C", "C", "C", "C", "C", "C", "C", "C", "C", "C", "C", "C", "C", "C", "C", "C", "C", "C", "C", "C", "C", "C", "C", "C", "C", "C", "C", "C", "C", "C", "C", "C", "C", "C", "C", "C", "C", "C", "C", "C", "C", "C", "C", "C", "C", "C", "C", "C", "C", "C", "C", "C", "C", "C", "C", "C", "C", "C", "C", "C", "C", "C", "C", "C", "C", "C", "C", "C", "C", "C", "C", "C", "C", "C", "C", "C", "C", "C", "C", "C", "C", "C", "C", "C", "C", "C", "C", "C", "C", "C", "C", "C", "C", "C", "C", "C", "C", "C", "C", "C", "C", "C", "C", "C", "C", "C", "C", "C", "C", "C", "C", "C", "C", "C", "C", "C", "C", "C", "C", "C", "C", "C", "C", "C", "C", "C", "C", "C", "C", "C", "C", "C", "C", "C", "C", "C", "C", "C", "C", "C", "C", "C", "C", "C", "C", "C", "C", "C", "C", "C", "C", "C", "C", "C", "C", "C", "C", "C", "C", "C", "C", "C", "C", "C", "C", "C", "C", "C", "C", "F", "F", "F", "F", "F", "F", "F", "F", "F", "N", "N", "N", "N", "N", "Ta", "Ta", "Ta", "Ta", "Ta", "Ta", "Ta", "Ta", "Ta", "Ta", "N", "N", "N", "N", "N", "N", "N", "N", "N", "N", "Ta", "Ta", "Ta", "Ta", "Ta", "N", "N", "N", "N", "N", "Ta", "Ta", "Ta", "Ta", "Ta", "N", "N", "N", "N", "N", "Ta", "Ta", "Ta", "Ta", "Ta"], "cartesian_positions_angstrom": [[-7.991, 2.481, -16.563], [-5.392, 0.335, -16.548], [-3.369, 2.55, -16.469], [-10.028, 0.357, -16.474], [-1.028, 0.185, -16.542], [-7.665, 0.301, -16.491], [-5.705, 2.513, -16.516], [-3.104, 0.364, -16.491], [-10.28, 2.535, -16.474], [-1.029, 2.356, -16.462], [-7.771, 2.472, -14.484], [-5.63, 0.287, -14.475], [-3.01, 2.369, -14.423], [-10.373, 0.188, -14.401], [-3.459, 0.311, -14.417], [-9.937, 2.477, -14.404], [-7.921, 0.292, -14.352], [-5.49, 2.473, -14.363], [-1.026, 2.434, -14.331], [-10.06, 0.008, -11.943], [-5.03, 0.013, -11.912], [-3.757, 2.203, -11.929], [-8.789, 2.17, -11.903], [-2.497, 0.023, -11.887], [-6.307, 2.182, -11.882], [0.004, 0.004, -11.898], [-1.239, 2.181, -11.875], [-7.535, -0.009, -11.872], [-2.507, 0.001, -10.507], [-3.766, 2.189, -10.509], [-5.037, 0.01, -10.509], [-11.332, 2.182, -10.512], [-10.07, -0.0, -10.503], [-8.809, 2.179, -10.504], [-6.302, 2.181, -10.492], [-1.253, 2.172, -10.496], [-7.546, -0.001, -10.49], [-3.768, 0.727, -10.031], [-5.034, 2.912, -10.029], [-10.071, -1.454, -10.025], [-8.808, 0.726, -10.018], [-11.328, 0.73, -10.018], [-6.29, 0.727, -10.006], [-2.506, 2.913, -10.013], [-7.559, -1.453, -10.003], [-1.256, 0.724, -10.006], [-3.77, 0.732, -8.467], [-5.032, 2.912, -8.468], [-8.813, 0.73, -8.46], [-6.289, 0.731, -8.46], [-2.514, 2.915, -8.468], [-10.061, -1.446, -8.464], [-1.253, 0.729, -8.468], [-7.55, 2.913, -8.461], [0.008, 2.913, -8.464], [-10.066, 1.462, -7.956], [-1.253, 3.64, -7.957], [-6.29, -0.722, -7.954], [-3.774, 3.638, -7.958], [-8.807, -0.72, -7.952], [-5.028, 1.459, -7.956], [-7.551, 1.459, -7.95], [-11.322, -0.722, -7.959], [-2.509, 1.464, -7.955], [-1.254, 3.637, -6.416], [-3.773, 3.642, -6.416], [-5.033, 1.459, -6.416], [-10.066, 1.459, -6.415], [-7.549, 1.454, -6.41], [-8.807, -0.727, -6.413], [-6.292, -0.724, -6.419], [0.007, 1.455, -6.416], [-2.516, 1.46, -6.415], [-3.776, 2.186, -5.902], [-8.805, 2.182, -5.906], [0.007, 4.362, -5.902], [-5.035, 0.004, -5.908], [-7.548, 0.004, -5.906], [-6.292, 2.186, -5.908], [-1.253, 2.184, -5.904], [-10.063, 0.007, -5.901], [-2.513, 0.006, -5.904], [-3.774, 2.182, -4.361], [-5.032, 0.002, -4.369], [-7.553, -0.001, -4.363], [-1.257, 2.181, -4.362], [-6.293, 2.18, -4.367], [-11.329, 2.181, -4.363], [-2.515, 0.002, -4.365], [-10.071, 0.0, -4.361], [-8.813, 2.177, -4.366], [-5.033, 2.909, -3.852], [-2.517, 2.908, -3.852], [-3.773, 0.727, -3.85], [0.003, 2.909, -3.85], [-1.256, 0.727, -3.848], [-8.812, 0.726, -3.85], [-10.07, -1.453, -3.853], [-6.29, 0.725, -3.85], [-7.552, -1.458, -3.85], [-5.036, 2.907, -2.313], [-2.518, 2.907, -2.313], [-3.777, 0.727, -2.313], [0.0, 2.907, -2.313], [-1.259, 0.727, -2.313], [-8.812, 0.727, -2.313], [-10.071, -1.454, -2.313], [-6.294, 0.727, -2.313], [-7.553, -1.454, -2.313], [-3.777, -0.727, -1.799], [-1.259, 3.634, -1.799], [-2.518, 1.454, -1.799], [-10.071, 1.454, -1.799], [0.0, 1.454, -1.799], [-7.553, 1.454, -1.799], [-8.812, -0.727, -1.799], [-5.036, 1.454, -1.799], [-6.294, -0.727, -1.799], [-3.777, -0.727, -0.257], [-1.259, 3.634, -0.257], [-2.518, 1.454, -0.257], [-10.071, 1.454, -0.257], [0.0, 1.454, -0.257], [-7.553, 1.454, -0.257], [-8.812, -0.727, -0.257], [-5.036, 1.454, -0.257], [-6.294, -0.727, -0.257], [-2.518, 0.0, 0.257], [0.0, 4.361, 0.257], [-1.259, 2.18, 0.257], [-8.812, 2.18, 0.257], [-10.071, 0.0, 0.257], [-6.294, 2.18, 0.257], [-7.553, 0.0, 0.257], [-3.777, 2.18, 0.257], [-5.036, 0.0, 0.257], [-2.518, 0.0, 1.799], [0.0, 4.361, 1.799], [-1.259, 2.18, 1.799], [-8.812, 2.18, 1.799], [-10.071, 0.0, 1.799], [-6.294, 2.18, 1.799], [-7.553, 0.0, 1.799], [-3.777, 2.18, 1.799], [-5.036, 0.0, 1.799], [-1.259, 0.727, 2.313], [-10.071, -1.454, 2.313], [0.0, 2.907, 2.313], [-7.553, -1.454, 2.313], [-8.812, 0.727, 2.313], [-5.036, 2.907, 2.313], [-6.294, 0.727, 2.313], [-2.518, 2.907, 2.313], [-3.777, 0.727, 2.313], [-1.263, 0.734, 3.846], [-10.077, -1.453, 3.851], [-0.002, 2.912, 3.848], [-7.554, -1.449, 3.849], [-8.814, 0.732, 3.85], [-5.04, 2.913, 3.847], [-6.302, 0.729, 3.848], [-2.522, 2.912, 3.844], [-3.78, 0.733, 3.853], [-5.045, 1.458, 4.358], [-8.813, -0.725, 4.356], [-7.557, 1.46, 4.359], [-10.073, 1.455, 4.363], [-1.263, 3.637, 4.356], [-3.783, -0.727, 4.359], [-6.298, -0.722, 4.359], [-11.336, -0.721, 4.362], [-2.52, 1.459, 4.36], [-1.263, 3.64, 5.904], [-5.044, 1.459, 5.902], [-7.56, 1.458, 5.902], [-10.075, 1.453, 5.907], [-3.782, -0.722, 5.902], [-2.524, 1.459, 5.903], [-8.819, -0.726, 5.901], [-6.301, -0.72, 5.899], [-0.008, 1.458, 5.904], [-6.301, 2.188, 6.415], [-3.781, 2.184, 6.413], [-2.525, 0.005, 6.417], [-5.04, 0.004, 6.412], [-11.332, -2.175, 6.419], [-7.56, 0.002, 6.412], [-10.078, 0.0, 6.417], [-1.263, 2.183, 6.416], [-8.817, 2.184, 6.418], [-5.04, 0.009, 7.96], [-6.305, 2.191, 7.964], [-2.526, 0.005, 7.964], [-3.783, 2.19, 7.962], [-7.562, 0.008, 7.963], [-1.267, 2.189, 7.956], [-10.079, 0.005, 7.968], [-8.823, 2.186, 7.969], [-0.006, 0.009, 7.964], [-8.818, 0.734, 8.456], [-10.079, -1.445, 8.461], [-6.3, 0.732, 8.451], [-7.565, -1.446, 8.456], [-3.784, 0.738, 8.448], [-11.341, 0.731, 8.45], [-2.521, 2.913, 8.453], [-1.268, 0.734, 8.448], [-5.042, 2.918, 8.453], [-3.791, 0.73, 9.844], [-11.336, 0.724, 9.841], [-5.031, 2.895, 9.851], [-8.818, 0.723, 9.851], [-7.554, -1.452, 9.844], [-10.066, -1.46, 9.853], [-6.314, 0.725, 9.845], [-1.265, 0.723, 9.841], [-2.52, 2.896, 9.844], [-3.742, -0.537, 12.304], [-8.186, -0.474, 12.364], [-10.66, 1.712, 12.351], [-1.43, 1.739, 12.36], [-6.024, 1.716, 12.41], [-3.706, 1.635, 12.524], [-10.433, -0.476, 12.515], [-8.435, 1.703, 12.504], [-1.582, 3.924, 12.527], [-5.893, -0.448, 12.522], [-3.806, -0.33, 14.556], [-1.605, 1.65, 14.519], [-5.87, 1.639, 14.582], [-10.416, 1.716, 14.544], [-8.452, -0.488, 14.546], [-10.751, -0.463, 14.62], [-8.104, 1.687, 14.579], [-6.146, -0.544, 14.577], [-1.439, 3.834, 14.622], [-3.72, 1.895, 14.648], [-6.216, 1.772, 16.788], [-3.638, -0.566, 16.765], [-10.678, 1.622, 16.737], [-8.126, -0.447, 16.713], [-1.512, 1.784, 16.792], [-8.457, 1.73, 16.743], [-5.887, -0.407, 16.745], [-1.475, 3.973, 16.83], [-10.415, -0.544, 16.807], [-3.913, 1.63, 16.815], [-6.199, -0.558, 18.875], [-3.645, 1.794, 18.99], [-10.497, -0.306, 18.983], [-8.347, 1.803, 18.96], [-1.722, 3.894, 18.964], [-8.35, -0.375, 18.887], [-5.942, 1.643, 18.966], [-1.376, 1.714, 19.011], [-10.751, 1.86, 18.93], [-3.965, -0.383, 18.926], [-6.085, 1.964, 21.128], [-3.73, -0.485, 21.11], [-10.404, 1.688, 21.107], [-8.396, -0.514, 21.091], [-1.735, 1.758, 21.162], [-8.2, 1.664, 21.178], [-6.052, -0.258, 21.064], [-1.386, 3.94, 21.106], [-10.744, -0.484, 21.136], [-3.943, 1.69, 21.154]]}, "structure_relaxed_in_r2scan": {"lattice_angstrom": [[0.0, 4.361, 0.0], [-11.33, -2.18, 0.0], [-5.062, -0.691, 41.235]], "species": ["N", "N", "N", "N", "N", "Ta", "Ta", "Ta", "Ta", "Ta", "Ta", "Ta", "Ta", "Ta", "N", "N", "N", "N", "N", "F", "F", "F", "F", "F", "F", "F", "F", "F", "C", "C", "C", "C", "C", "C", "C", "C", "C", "C", "C", "C", "C", "C", "C", "C", "C", "C", "C", "C", "C", "C", "C", "C", "C", "C", "C", "C", "C", "C", "C", "C", "C", "C", "C", "C", "C", "C", "C", "C", "C", "C", "C", "C", "C", "C", "C", "C", "C", "C", "C", "C", "C", "C", "C", "C", "C", "C", "C", "C", "C", "C", "C", "C", "C", "C", "C", "C", "C", "C", "C", "C", "C", "C", "C", "C", "C", "C", "C", "C", "C", "C", "C", "C", "C", "C", "C", "C", "C", "C", "C", "C", "C", "C", "C", "C", "C", "C", "C", "C", "C", "C", "C", "C", "C", "C", "C", "C", "C", "C", "C", "C", "C", "C", "C", "C", "C", "C", "C", "C", "C", "C", "C", "C", "C", "C", "C", "C", "C", "C", "C", "C", "C", "C", "C", "C", "C", "C", "C", "C", "C", "C", "C", "C", "C", "C", "C", "C", "C", "C", "C", "C", "C", "C", "C", "C", "C", "C", "C", "C", "C", "C", "C", "C", "C", "C", "C", "C", "C", "C", "C", "C", "C", "C", "C", "C", "C", "C", "C", "C", "F", "F", "F", "F", "F", "F", "F", "F", "F", "N", "N", "N", "N", "N", "Ta", "Ta", "Ta", "Ta", "Ta", "Ta", "Ta", "Ta", "Ta", "Ta", "N", "N", "N", "N", "N", "N", "N", "N", "N", "N", "Ta", "Ta", "Ta", "Ta", "Ta", "N", "N", "N", "N", "N", "Ta", "Ta", "Ta", "Ta", "Ta", "N", "N", "N", "N", "N", "Ta", "Ta", "Ta", "Ta", "Ta"], "cartesian_positions_angstrom": [[-8.071, 2.433, -17.227], [-5.342, 0.292, -17.213], [-3.368, 2.531, -17.155], [-10.06, 0.274, -17.191], [-1.012, 0.222, -17.273], [-7.709, 0.254, -17.163], [-5.738, 2.47, -17.162], [-3.065, 0.367, -17.125], [-10.308, 2.473, -17.035], [-1.041, 2.389, -16.986], [-7.696, 2.449, -15.183], [-5.66, 0.284, -15.19], [-3.064, 2.413, -15.124], [-10.397, 0.262, -15.1], [-3.457, 0.294, -15.026], [-9.939, 2.441, -14.983], [-7.914, 0.262, -14.928], [-5.468, 2.467, -14.916], [-1.06, 2.466, -14.87], [-10.086, 0.007, -11.91], [-5.028, 0.011, -11.895], [-3.782, 2.189, -11.889], [-8.84, 2.173, -11.91], [-2.53, -0.04, -11.895], [-6.284, 2.18, -11.893], [0.007, -0.002, -11.892], [-1.26, 2.155, -11.887], [-7.554, -0.002, -11.908], [-2.521, -0.008, -10.534], [-3.778, 2.175, -10.512], [-5.035, -0.002, -10.524], [-11.34, 2.177, -10.531], [-10.079, -0.007, -10.531], [-8.819, 2.169, -10.54], [-6.3, 2.18, -10.524], [-1.262, 2.172, -10.526], [-7.55, -0.006, -10.538], [-3.776, 0.72, -10.025], [-5.04, 2.907, -10.028], [-10.074, -1.462, -10.033], [-8.814, 0.714, -10.035], [-11.334, 0.722, -10.024], [-6.296, 0.725, -10.027], [-2.517, 2.903, -10.027], [-7.565, -1.458, -10.026], [-1.268, 0.719, -10.017], [-3.779, 0.724, -8.475], [-5.031, 2.899, -8.474], [-8.817, 0.727, -8.483], [-6.3, 0.725, -8.474], [-2.519, 2.892, -8.477], [-10.081, -1.451, -8.483], [-1.261, 0.724, -8.471], [-7.556, 2.906, -8.476], [-0.008, 2.907, -8.473], [-10.076, 1.455, -7.969], [-1.269, 3.635, -7.97], [-6.293, -0.732, -7.964], [-3.769, 3.63, -7.966], [-8.819, -0.729, -7.968], [-5.038, 1.444, -7.956], [-7.559, 1.453, -7.957], [-11.338, -0.728, -7.963], [-2.518, 1.443, -7.96], [-1.269, 3.632, -6.43], [-3.78, 3.636, -6.424], [-5.042, 1.452, -6.414], [-10.069, 1.458, -6.427], [-7.554, 1.448, -6.416], [-8.812, -0.723, -6.426], [-6.294, -0.728, -6.424], [-0.004, 1.455, -6.421], [-2.523, 1.458, -6.418], [-3.784, 2.184, -5.912], [-8.809, 2.185, -5.912], [-0.006, 4.356, -5.914], [-5.038, -0.003, -5.91], [-7.551, -0.004, -5.906], [-6.3, 2.183, -5.911], [-1.262, 2.182, -5.902], [-10.073, 0.003, -5.916], [-2.522, 0.002, -5.905], [-3.781, 2.185, -4.372], [-5.037, 0.004, -4.368], [-7.554, -0.003, -4.363], [-1.259, 2.181, -4.358], [-6.296, 2.18, -4.37], [-11.328, 2.182, -4.37], [-2.52, 0.005, -4.362], [-10.072, 0.002, -4.374], [-8.816, 2.177, -4.37], [-5.039, 2.91, -3.86], [-2.522, 2.91, -3.859], [-3.78, 0.733, -3.858], [0.003, 2.91, -3.858], [-1.256, 0.726, -3.857], [-8.814, 0.725, -3.857], [-10.071, -1.45, -3.86], [-6.296, 0.729, -3.857], [-7.557, -1.459, -3.859], [-5.036, 2.907, -2.313], [-2.518, 2.907, -2.313], [-3.777, 0.727, -2.313], [0.0, 2.907, -2.313], [-1.259, 0.727, -2.313], [-8.812, 0.727, -2.313], [-10.071, -1.454, -2.313], [-6.294, 0.727, -2.313], [-7.553, -1.454, -2.313], [-3.777, -0.727, -1.799], [-1.259, 3.634, -1.799], [-2.518, 1.454, -1.799], [-10.071, 1.454, -1.799], [0.0, 1.454, -1.799], [-7.553, 1.454, -1.799], [-8.812, -0.727, -1.799], [-5.036, 1.454, -1.799], [-6.294, -0.727, -1.799], [-3.777, -0.727, -0.257], [-1.259, 3.634, -0.257], [-2.518, 1.454, -0.257], [-10.071, 1.454, -0.257], [0.0, 1.454, -0.257], [-7.553, 1.454, -0.257], [-8.812, -0.727, -0.257], [-5.036, 1.454, -0.257], [-6.294, -0.727, -0.257], [-2.518, 0.0, 0.257], [0.0, 4.361, 0.257], [-1.259, 2.18, 0.257], [-8.812, 2.18, 0.257], [-10.071, 0.0, 0.257], [-6.294, 2.18, 0.257], [-7.553, 0.0, 0.257], [-3.777, 2.18, 0.257], [-5.036, 0.0, 0.257], [-2.518, 0.0, 1.799], [0.0, 4.361, 1.799], [-1.259, 2.18, 1.799], [-8.812, 2.18, 1.799], [-10.071, 0.0, 1.799], [-6.294, 2.18, 1.799], [-7.553, 0.0, 1.799], [-3.777, 2.18, 1.799], [-5.036, 0.0, 1.799], [-1.259, 0.727, 2.313], [-10.071, -1.454, 2.313], [0.0, 2.907, 2.313], [-7.553, -1.454, 2.313], [-8.812, 0.727, 2.313], [-5.036, 2.907, 2.313], [-6.294, 0.727, 2.313], [-2.518, 2.907, 2.313], [-3.777, 0.727, 2.313], [-1.256, 0.731, 3.856], [-10.068, -1.453, 3.858], [0.005, 2.909, 3.856], [-7.553, -1.456, 3.857], [-8.807, 0.727, 3.858], [-5.038, 2.909, 3.856], [-6.291, 0.726, 3.857], [-2.514, 2.903, 3.855], [-3.775, 0.722, 3.86], [-5.032, 1.456, 4.361], [-8.809, -0.725, 4.365], [-7.549, 1.452, 4.369], [-10.065, 1.454, 4.364], [-1.257, 3.636, 4.359], [-3.774, -0.734, 4.364], [-6.296, -0.727, 4.368], [-11.326, -0.724, 4.365], [-2.516, 1.452, 4.366], [-1.255, 3.636, 5.902], [-5.033, 1.452, 5.903], [-7.548, 1.453, 5.911], [-10.066, 1.45, 5.905], [-3.773, -0.729, 5.905], [-2.515, 1.456, 5.906], [-8.808, -0.729, 5.906], [-6.287, -0.724, 5.91], [0.003, 1.455, 5.906], [-6.288, 2.182, 6.415], [-3.775, 2.179, 6.414], [-2.517, 0.002, 6.416], [-5.027, 0.002, 6.42], [-11.323, -2.18, 6.417], [-7.55, -0.002, 6.416], [-10.066, -0.003, 6.417], [-1.255, 2.183, 6.416], [-8.809, 2.18, 6.416], [-5.031, 0.005, 7.971], [-6.29, 2.182, 7.965], [-2.511, -0.0, 7.968], [-3.778, 2.182, 7.963], [-7.549, -0.007, 7.969], [-1.254, 2.181, 7.965], [-10.064, 0.002, 7.968], [-8.808, 2.176, 7.967], [0.01, -0.0, 7.967], [-8.804, 0.725, 8.475], [-10.062, -1.45, 8.469], [-6.293, 0.727, 8.471], [-7.55, -1.46, 8.478], [-3.77, 0.73, 8.472], [-11.324, 0.726, 8.472], [-2.517, 2.905, 8.467], [-1.251, 0.725, 8.471], [-5.034, 2.912, 8.469], [-3.769, 0.72, 9.837], [-11.313, 0.726, 9.838], [-5.029, 2.922, 9.831], [-8.809, 0.723, 9.836], [-7.548, -1.449, 9.842], [-10.062, -1.451, 9.831], [-6.286, 0.733, 9.834], [-1.253, 0.72, 9.836], [-2.523, 2.912, 9.828], [-3.571, -0.433, 12.849], [-8.348, -0.444, 13.101], [-10.607, 1.728, 12.797], [-1.443, 1.732, 12.749], [-5.862, 1.726, 13.138], [-3.522, 1.746, 13.274], [-10.69, -0.455, 13.253], [-8.538, 1.731, 13.283], [-1.422, 3.904, 13.218], [-5.636, -0.447, 13.322], [-3.745, -0.452, 15.214], [-1.376, 1.747, 15.126], [-5.798, 1.72, 15.395], [-10.413, 1.768, 15.17], [-8.416, -0.509, 15.289], [-10.595, -0.408, 15.398], [-8.08, 1.679, 15.337], [-6.18, -0.464, 15.315], [-1.435, 3.928, 15.322], [-3.513, 1.726, 15.352], [-6.188, 1.773, 17.6], [-3.525, -0.459, 17.44], [-10.582, 1.661, 17.376], [-8.086, -0.338, 17.386], [-1.432, 1.721, 17.453], [-8.393, 1.845, 17.509], [-5.817, -0.396, 17.479], [-1.359, 3.919, 17.708], [-10.373, -0.515, 17.583], [-3.937, 1.716, 17.462], [-6.253, -0.531, 19.592], [-3.59, 1.76, 19.576], [-10.468, -0.45, 19.812], [-8.317, 1.686, 19.758], [-1.732, 3.928, 19.809], [-8.419, -0.506, 19.485], [-6.033, 1.666, 19.769], [-1.374, 1.747, 19.728], [-10.744, 1.727, 19.676], [-4.0, -0.42, 19.617], [-6.043, 1.903, 22.045], [-3.808, -0.439, 21.898], [-10.447, 1.731, 21.862], [-8.401, -0.496, 21.833], [-1.788, 1.739, 21.889], [-8.142, 1.659, 21.927], [-6.087, -0.297, 21.74], [-1.421, 3.918, 21.9], [-10.83, -0.44, 21.913], [-3.984, 1.746, 21.666]]}}, {"contact_face": "(100)", "contact_strains_percent": [-0.8, -4.5], "area_angstrom2": 27.4, "formula": "C100F10N18Ta16", "electron_barrier_eV": 0.26, "hole_barrier_eV": 5.04, "interface_energy_J_per_m2": -4.75, "rough_electron_barriers_at_the_semiconductors_upper_and_lower_faces_from_the_field_in_its_middle_eV": [0.21, 0.31], "k_mesh": [6, 4, 1], "largest_force_eV_per_angstrom": 0.239, "relaxation_settled": true, "thickest_mixed_layer_angstrom": 0.0, "contact_atoms": 34, "contact_atoms_over_3.6_angstrom_from_the_semiconductors": 34, "structure_from_the_learned_potential": {"lattice_angstrom": [[0.0, 4.361, 0.0], [-6.294, -2.18, 0.0], [1.609, 0.535, 38.124]], "species": ["N", "N", "N", "Ta", "Ta", "Ta", "Ta", "Ta", "N", "N", "N", "F", "F", "F", "F", "F", "C", "C", "C", "C", "C", "C", "C", "C", "C", "C", "C", "C", "C", "C", "C", "C", "C", "C", "C", "C", "C", "C", "C", "C", "C", "C", "C", "C", "C", "C", "C", "C", "C", "C", "C", "C", "C", "C", "C", "C", "C", "C", "C", "C", "C", "C", "C", "C", "C", "C", "C", "C", "C", "C", "C", "C", "C", "C", "C", "C", "C", "C", "C", "C", "C", "C", "C", "C", "C", "C", "C", "C", "C", "C", "C", "C", "C", "C", "C", "C", "C", "C", "C", "C", "C", "C", "C", "C", "C", "C", "C", "C", "C", "C", "C", "C", "C", "C", "C", "C", "F", "F", "F", "F", "F", "N", "N", "N", "Ta", "Ta", "Ta", "Ta", "Ta", "N", "N", "N", "N", "N", "N", "Ta", "Ta", "Ta", "N", "N", "N", "Ta", "Ta", "Ta"], "cartesian_positions_angstrom": [[0.168, 2.446, -16.867], [-3.973, 2.477, -16.759], [-1.976, 0.27, -16.759], [-4.087, 0.3, -16.485], [-1.87, 2.438, -16.487], [0.175, 0.271, -16.485], [-4.179, 2.423, -14.519], [-1.786, 0.3, -14.539], [-3.956, 0.27, -14.446], [-2.002, 2.474, -14.461], [0.166, 0.287, -14.391], [-2.506, 0.004, -11.904], [-3.777, 2.182, -11.923], [-1.247, 2.173, -11.868], [-5.048, -0.014, -11.881], [0.005, 4.344, -11.862], [-1.26, 2.172, -10.494], [-2.514, 0.001, -10.503], [-5.032, -0.003, -10.506], [-3.78, 2.182, -10.512], [-6.293, 2.17, -10.491], [-2.519, 2.906, -10.021], [-3.776, 0.729, -10.02], [-1.255, 0.719, -10.005], [-5.036, -1.455, -10.013], [0.001, 2.896, -10.003], [-3.775, 0.736, -8.469], [-2.515, 2.907, -8.471], [-1.259, 0.726, -8.463], [-5.036, -1.453, -8.467], [-6.296, 0.722, -8.462], [-3.774, -0.724, -7.963], [-1.258, 3.633, -7.954], [-2.514, 1.454, -7.951], [0.0, 1.451, -7.951], [-5.038, 1.455, -7.955], [-3.778, -0.724, -6.42], [-1.262, 3.636, -6.415], [-2.513, 1.461, -6.412], [-0.001, 1.453, -6.412], [-5.037, 1.453, -6.413], [-5.036, -0.001, -5.905], [-3.775, 2.183, -5.911], [-1.256, 2.186, -5.902], [-0.002, -0.0, -5.91], [-2.52, 0.005, -5.912], [-1.257, 2.181, -4.362], [-3.773, 2.178, -4.37], [-5.035, 0.003, -4.364], [-2.521, -0.002, -4.37], [0.0, 4.364, -4.368], [-5.031, -1.454, -3.854], [-2.517, 2.906, -3.852], [-3.776, 0.727, -3.849], [0.0, 2.91, -3.851], [-1.262, 0.726, -3.853], [-5.036, -1.454, -2.313], [-2.518, 2.907, -2.313], [-3.777, 0.727, -2.313], [0.0, 2.907, -2.313], [-1.259, 0.727, -2.313], [-3.777, -0.727, -1.799], [-1.259, 3.634, -1.799], [-2.518, 1.454, -1.799], [-5.036, 1.454, -1.799], [0.0, 1.454, -1.799], [-3.777, -0.727, -0.257], [-1.259, 3.634, -0.257], [-2.518, 1.454, -0.257], [-5.036, 1.454, -0.257], [0.0, 1.454, -0.257], [-2.518, 0.0, 0.257], [0.0, 4.361, 0.257], [-1.259, 2.18, 0.257], [-3.777, 2.18, 0.257], [-5.036, 0.0, 0.257], [-2.518, 0.0, 1.799], [0.0, 4.361, 1.799], [-1.259, 2.18, 1.799], [-3.777, 2.18, 1.799], [-5.036, 0.0, 1.799], [-1.259, 0.727, 2.313], [-5.036, -1.454, 2.313], [0.0, 2.907, 2.313], [-2.518, 2.907, 2.313], [-3.777, 0.727, 2.313], [-1.26, 0.72, 3.854], [-5.03, -1.459, 3.853], [0.006, 2.9, 3.853], [-2.516, 2.899, 3.851], [-3.782, 0.72, 3.847], [-2.524, 1.445, 4.358], [-6.292, -0.737, 4.365], [-3.771, -0.73, 4.362], [-5.032, 1.45, 4.369], [-1.256, 3.625, 4.364], [-2.516, 1.451, 5.9], [-3.774, -0.729, 5.905], [-1.252, 3.629, 5.904], [-6.289, -0.728, 5.909], [-5.039, 1.45, 5.91], [-2.51, -0.003, 6.415], [-1.254, 2.177, 6.416], [-3.778, 2.176, 6.415], [-6.294, 2.18, 6.42], [-5.034, -0.004, 6.424], [-2.52, -0.009, 7.956], [-1.261, 2.173, 7.964], [-3.775, 2.175, 7.959], [-6.291, -2.186, 7.971], [-5.032, -0.004, 7.975], [-2.52, 2.9, 8.457], [-0.003, 2.901, 8.458], [-1.26, 0.717, 8.459], [-3.773, 0.723, 8.46], [-5.029, -1.458, 8.459], [-2.518, 2.911, 9.83], [-1.267, 0.715, 9.837], [-3.774, 0.738, 9.836], [-5.028, -1.464, 9.864], [-0.001, 2.89, 9.87], [-2.412, 2.982, 12.344], [-0.245, 0.789, 12.397], [-4.58, 0.81, 12.401], [-0.462, 2.954, 12.473], [-4.37, -1.367, 12.488], [-2.412, 2.968, 14.433], [-4.45, 0.789, 14.437], [-0.372, 0.829, 14.432], [-0.266, 3.001, 14.703], [-4.562, -1.382, 14.714], [-2.41, 0.802, 14.82], [-4.51, 0.842, 16.742], [-2.412, 3.008, 16.738], [-0.318, 0.738, 16.77], [-0.307, 2.925, 17.047], [-4.517, -1.343, 17.057], [-2.413, 0.823, 17.044], [-4.513, -1.399, 19.337], [-2.416, 0.782, 19.336], [-0.311, 3.063, 19.304], [-0.321, 0.873, 19.03], [-4.51, 0.785, 19.031], [-2.406, 2.963, 19.017]]}, "structure_relaxed_in_r2scan": {"lattice_angstrom": [[0.0, 4.361, 0.0], [-6.294, -2.18, 0.0], [1.628, 0.527, 39.076]], "species": ["N", "N", "N", "Ta", "Ta", "Ta", "Ta", "Ta", "N", "N", "N", "F", "F", "F", "F", "F", "C", "C", "C", "C", "C", "C", "C", "C", "C", "C", "C", "C", "C", "C", "C", "C", "C", "C", "C", "C", "C", "C", "C", "C", "C", "C", "C", "C", "C", "C", "C", "C", "C", "C", "C", "C", "C", "C", "C", "C", "C", "C", "C", "C", "C", "C", "C", "C", "C", "C", "C", "C", "C", "C", "C", "C", "C", "C", "C", "C", "C", "C", "C", "C", "C", "C", "C", "C", "C", "C", "C", "C", "C", "C", "C", "C", "C", "C", "C", "C", "C", "C", "C", "C", "C", "C", "C", "C", "C", "C", "C", "C", "C", "C", "C", "C", "C", "C", "C", "C", "F", "F", "F", "F", "F", "N", "N", "N", "Ta", "Ta", "Ta", "Ta", "Ta", "N", "N", "N", "N", "N", "N", "Ta", "Ta", "Ta", "N", "N", "N", "Ta", "Ta", "Ta"], "cartesian_positions_angstrom": [[0.137, 2.467, -17.382], [-3.986, 2.478, -17.218], [-2.027, 0.292, -17.206], [-4.164, 0.29, -16.963], [-1.855, 2.485, -16.964], [0.143, 0.288, -16.957], [-4.236, 2.483, -15.044], [-1.783, 0.24, -15.044], [-3.943, 0.293, -14.893], [-2.066, 2.467, -14.904], [0.137, 0.303, -14.789], [-2.527, 0.002, -11.894], [-3.778, 2.182, -11.893], [-1.25, 2.17, -11.882], [-5.028, -0.002, -11.887], [0.005, 4.363, -11.88], [-1.253, 2.176, -10.521], [-2.518, -0.002, -10.524], [-5.031, -0.0, -10.526], [-3.774, 2.184, -10.522], [-6.293, 2.177, -10.52], [-2.512, 2.906, -10.02], [-3.774, 0.73, -10.023], [-1.259, 0.723, -10.02], [-5.035, -1.453, -10.023], [0.005, 2.904, -10.018], [-3.774, 0.726, -8.475], [-2.515, 2.907, -8.472], [-1.258, 0.724, -8.474], [-5.032, -1.454, -8.476], [-6.292, 0.723, -8.473], [-3.774, -0.727, -7.962], [-1.255, 3.632, -7.961], [-2.516, 1.453, -7.964], [0.002, 1.449, -7.964], [-5.033, 1.453, -7.965], [-3.776, -0.73, -6.42], [-1.257, 3.634, -6.42], [-2.513, 1.454, -6.422], [0.002, 1.453, -6.422], [-5.036, 1.452, -6.424], [-5.034, -0.001, -5.908], [-3.776, 2.176, -5.91], [-1.255, 2.181, -5.905], [0.002, 0.0, -5.906], [-2.518, 0.0, -5.91], [-1.258, 2.181, -4.364], [-3.776, 2.179, -4.368], [-5.034, -0.0, -4.366], [-2.518, -0.002, -4.369], [0.001, 4.363, -4.365], [-5.033, -1.453, -3.854], [-2.518, 2.906, -3.854], [-3.775, 0.726, -3.854], [0.002, 2.909, -3.854], [-1.261, 0.727, -3.854], [-5.036, -1.454, -2.313], [-2.518, 2.907, -2.313], [-3.777, 0.727, -2.313], [0.0, 2.907, -2.313], [-1.259, 0.727, -2.313], [-3.777, -0.727, -1.799], [-1.259, 3.634, -1.799], [-2.518, 1.454, -1.799], [-5.036, 1.454, -1.799], [0.0, 1.454, -1.799], [-3.777, -0.727, -0.257], [-1.259, 3.634, -0.257], [-2.518, 1.454, -0.257], [-5.036, 1.454, -0.257], [0.0, 1.454, -0.257], [-2.518, 0.0, 0.257], [0.0, 4.361, 0.257], [-1.259, 2.18, 0.257], [-3.777, 2.18, 0.257], [-5.036, 0.0, 0.257], [-2.518, 0.0, 1.799], [0.0, 4.361, 1.799], [-1.259, 2.18, 1.799], [-3.777, 2.18, 1.799], [-5.036, 0.0, 1.799], [-1.259, 0.727, 2.313], [-5.036, -1.454, 2.313], [0.0, 2.907, 2.313], [-2.518, 2.907, 2.313], [-3.777, 0.727, 2.313], [-1.261, 0.727, 3.854], [-5.036, -1.452, 3.854], [0.001, 2.907, 3.854], [-2.518, 2.908, 3.854], [-3.778, 0.727, 3.854], [-2.519, 1.454, 4.366], [-6.296, -0.727, 4.365], [-3.777, -0.726, 4.366], [-5.035, 1.455, 4.366], [-1.259, 3.634, 4.365], [-2.519, 1.453, 5.908], [-3.778, -0.727, 5.908], [-1.259, 3.635, 5.906], [-6.297, -0.728, 5.906], [-5.037, 1.455, 5.908], [-2.518, 0.0, 6.42], [-1.259, 2.182, 6.418], [-3.778, 2.181, 6.42], [-6.296, 2.181, 6.422], [-5.038, 0.0, 6.416], [-2.518, -0.002, 7.965], [-1.262, 2.18, 7.964], [-3.776, 2.178, 7.967], [-6.294, -2.179, 7.97], [-5.036, 0.003, 7.964], [-2.519, 2.906, 8.467], [-0.004, 2.907, 8.462], [-1.262, 0.727, 8.467], [-3.775, 0.725, 8.467], [-5.032, -1.451, 8.461], [-2.524, 2.914, 9.827], [-1.27, 0.713, 9.827], [-3.762, 0.733, 9.827], [-5.031, -1.465, 9.831], [-0.007, 2.919, 9.835], [-2.422, 3.009, 12.69], [-0.216, 0.82, 12.802], [-4.632, 0.813, 12.791], [-0.5, 3.009, 12.942], [-4.344, -1.412, 12.942], [-2.424, 2.991, 14.855], [-4.412, 0.831, 14.862], [-0.43, 0.816, 14.863], [-0.255, 3.002, 15.107], [-4.592, -1.363, 15.114], [-2.421, 0.811, 15.273], [-4.533, 0.818, 17.123], [-2.422, 2.997, 17.142], [-0.325, 0.819, 17.165], [-0.319, 3.001, 17.524], [-4.525, -1.36, 17.524], [-2.436, 0.813, 17.51], [-4.528, -1.365, 19.829], [-2.415, 0.819, 19.849], [-0.331, 2.996, 19.805], [-0.336, 0.814, 19.442], [-4.514, 0.817, 19.458], [-2.425, 2.997, 19.442]]}}], "notes_on_the_results": {"notes": ["the relaxation of cell 2 stopped before it had settled, so those values aren't a fully relaxed interface's", "at this strain the contact's ideal crystal is unstable, and distorts in the cell as it does in the bulk; the interface energy is rough, since a thin film needn't distort just as that bulk does, and each 0.03 eV an atom between them is worth about 0.3 J/m², or 7% of the interface energy", "at electron barriers under 0.36 eV the Fermi level is inside r²SCAN's own conduction band, whose electrons may hold the barrier up", "the search could add or remove atoms at the chemical potentials given, as if from a reservoir, and the interface energy includes what that gained; had the two crystals been their only source, with pure elements left over, the same cells would give −4.20 J/m², or less if those elements reacted in turn"]}, "run_times": ["structure search with the learned potential PET-MAD, 4 runs (123 to 267 atoms): 697 to 1,248 s each on 16 vCPUs (AMD EPYC, Intel Xeon).", "r²SCAN relaxation in our DFT code, 3 runs (144 to 267 atoms): 409 to 1,338 s each on 16 vCPUs (AMD EPYC, Intel Xeon).", "r²SCAN single point in our DFT code, 3 runs (144 to 267 atoms): 243 to 798 s each on 16 vCPUs (AMD EPYC, Intel Xeon).", "r²SCAN single points of the bulk references in our DFT code (2 atoms): 4 s on 16 vCPUs (AMD EPYC).", "relaxation of the strained bulk contact with the learned potential PET-MAD, 3 runs (2 atoms): 10 s each on 4 vCPUs (AMD EPYC).", "relaxations of a shaken bulk supercell with the learned potential PET-MAD, 3 runs (24 to 48 atoms): 38 to 39 s each on 16 vCPUs (AMD EPYC).", "r²SCAN relaxation of a bulk supercell of the contact in our DFT code, 3 runs (24 to 48 atoms): 87 to 175 s each on 16 vCPUs (AMD EPYC, Intel Xeon).", "r²SCAN single point of a bulk supercell of the contact in our DFT code, 6 runs (24 to 48 atoms): 32 to 97 s each on 16 vCPUs (AMD EPYC, Intel Xeon)."]}